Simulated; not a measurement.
{"formula": "Sr2Ir3PdSn4", "space_group": "P-4m2", "property": "orbital make-up of the electronic states", "method": {"name": "r²SCAN, with Löwdin's projections of the states", "program": "our DFT code", "known_error": "In our tests on 61 crystals, our DFT code and VASP agreed within 0.05 eV on a centre and 1 point on a share nine times in ten, but another choice of orbitals often changes a share by 10 to 60% of itself, and typically moves a centre by 0.1 eV, or by 0.3 for an early metal's d and 0.7 for a metal's p."}, "notes": ["Our DFT code projects the states on free atoms' orbitals, made orthogonal by Löwdin's method, and our own script averages over energy, so counts and shares are approximate.", "A shell's centre is the mean energy of the middle 80% of its filled states, over all its element's atoms, and its marks are the means around their 10% and 90% points. Its count includes its share of the bonds, so a formally empty shell has one too.", "Energies are from the Fermi level, and states are counted down to −12 eV, or −17 for Sn 5s and Sn 5p. A shell may have gaps between its marks, so its centre is a mean and needn't be a level. Weight in a distant band can pull a mark far out, and the centre too.", "Densities of states are of both spins, and are converged to about 5%, except beside narrow peaks and in dips. Those at the Fermi level are averaged over about 0.1 eV, so beside a steep edge they take in its tail.", "The rest of the states lies in shells that aren't named, such as most elements' outer s, or in no orbital, as between the atoms. Most metals' empty p shells aren't projected on, so their neighbours' counts and shares take in part of that weight.", "The empty d shell of Sr is projected on for the shares, and not for the counts.", "The d shell of Sr is wide enough to take in part of the neighbours' states, so its weight at the Fermi level can be too high.", "These states are calculated without spin–orbit coupling, which would split Ir 5d and Sn 5p."], "values": {"filled_shells": {"Ir 5d": {"electrons_per_atom": 8.3, "centre_eV": -2.46, "lower_mark_eV": -4.3, "upper_mark_eV": -1.1}, "Pd 4d": {"electrons_per_atom": 9.4, "centre_eV": -3.35, "lower_mark_eV": -4.6, "upper_mark_eV": -2.1}, "Sn 5s": {"electrons_per_atom": 1.5, "centre_eV": -7.92, "lower_mark_eV": -9.6, "upper_mark_eV": -3.1}, "Sn 5p": {"electrons_per_atom": 2.8, "centre_eV": -3.34, "lower_mark_eV": -5.9, "upper_mark_eV": -0.6}}, "states_at_the_fermi_level_per_eV_per_atom": 0.66, "mean_states_per_eV_per_atom_in_ranges_from_the_fermi_level": {"−1.5 to 0 eV": 0.5, "−0.3 to 0 eV": 0.57, "0 to 0.3 eV": 0.56, "0 to 1.5 eV": 0.46}, "shares_at_the_fermi_level_percent": {"Ir 5d": 35, "Sn 5p": 31, "Sr 4d": 16, "Pd 4d": 5, "Sn 5s": 4, "the rest": 9}, "states_at_the_fermi_level_per_eV_per_atom_of_its_element": {"Sr 4d": 0.52, "Ir 5d": 0.77, "Pd 4d": 0.35, "Sn 5s": 0.063, "Sn 5p": 0.51}}, "structure": {"cell": {"a": 4.619, "c": 10.587}, "sites": [["Sr", "2g", 0, 0.5, 0.2458], ["Ir", "1a", 0, 0, 0], ["Ir", "2g", 0, 0.5, 0.628], ["Pd", "1b", 0.5, 0.5, 0], ["Sn", "1c", 0.5, 0.5, 0.5], ["Sn", "1d", 0, 0, 0.5], ["Sn", "2g", 0, 0.5, 0.875]], "relaxed_in": "r²SCAN", "starting_structure": "a calculated one from the Alexandria database"}, "ground_state": {"method": "r²SCAN", "program": "our DFT code", "energy_above_hull_meV_per_atom": 12, "magnetic_order": "none"}, "notes_on_the_results": {"notes": ["Within 1.5 eV of the Fermi level the density of states, per eV and atom and averaged over about 0.1 eV, is highest (0.70) at the lower end of that range. Within 1.5 eV of the Fermi level it is lowest (0.38) at +1.30 eV."]}, "run_times": {"this_property": ["Our DFT code, r²SCAN single point with density of states, 2 runs (10 atoms, 256 k-points, 1,372-point k-mesh for the density of states): 38 to 41 s each on 16 vCPUs (AMD EPYC).", "Of these, the runs added for the analysis of the shells (methods run: r²SCAN) used 10 vCPU-minutes.", "Of these, the runs added for the analysis of the Fermi level (methods run: r²SCAN) used 11 vCPU-minutes.", "A calculation may also rest on runs that weren't added for it."]}}